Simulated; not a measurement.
{"formula": "FeCrN2", "space_group": "I-42d", "property": "plasma frequency and Fermi velocity", "method": {"name": "r²SCAN", "program": "The DFT code and BoltzTraP2 26.3.1", "known_error": "In our tests on 28 metals, its plasma frequencies missed the measured ones by 13% in the median and were mostly too high, most of all in the magnets Fe and FeSn, at 1.7 and 2.6 times the measured."}, "notes": ["BoltzTraP2 interpolated the bands from 1352 irreducible k-points. The sums over the Fermi surface are at 300 K, without spin–orbit coupling. The plasma frequency is Drude's, unscreened. All electrons are taken to have one mean free path λ, which isn't calculated. Correlations that make electrons heavier are left out.", "These are the figures of the magnetic order that is given, and can change much with that order.", "The remaining notes are on the crystal's structure and ground state.", "r²SCAN can give a metal moments that are too large, or that the real one lacks, and can choose the wrong order."], "values": {"plasma_frequency_eV": 2.34, "rms_fermi_velocity_1e5_m_per_s": 2.87, "resistivity_times_mean_free_path_1e-16_ohm_m2": 28.4, "lowest_plasma_frequency_eV": 2.11, "highest_plasma_frequency_eV": 2.44, "resistivity_times_mean_free_path_along_best_axis_1e-16_ohm_m2": 27.1, "resistivity_times_mean_free_path_along_worst_axis_1e-16_ohm_m2": 31.6, "spin_polarisation_of_current_percent": -100}, "structure": {"cell": {"a": 4.426, "c": 8.837}, "sites": [["Fe", "4a", 0, 0, 0], ["Cr", "4b", 0, 0, 0.5], ["N", "8d", 0.2719, 0.25, 0.125]], "relaxed_in": "r²SCAN", "starting_structure": "a calculated one from the Alexandria database"}, "ground_state": {"method": "r²SCAN", "program": "dft", "energy_above_hull_meV_per_atom": 71, "magnetic_order": "ferrimagnetic"}, "notes_on_the_results": {"notes": ["The plasma frequency is 2.44 eV in the ab plane and 2.11 along c, with a root mean square of 2.34.", "The resistivity times λ is 27.1 × 10⁻¹⁶ Ω m² in the ab plane and 31.6 along c, with a harmonic mean of 28.4.", "The mean plasma frequency is 0.00 eV for the majority spin and 2.34 eV for the minority spin, which add in squares. In these sums the two spins have 0.00 and 0.27 states per eV and atom. With one relaxation time, the current's spin polarisation is 100%, in favour of the minority spin."]}, "run_times": {"this_property": ["r²SCAN single point with band energies, 6 runs (8 atoms, 1,024 k-points, spin-polarised): from 12 s (bands at 288 k-points) to 28 s (bands at 676 k-points) on 16 vCPUs (AMD EPYC), summing to 1.9 min.", "BoltzTraP2, band interpolation and Boltzmann transport, 3 runs (8 atoms, 6 bands): from 3 s (89 irreducible k-points) to 14 s (1,352 irreducible k-points) on 4 vCPUs (AMD EPYC), summing to 22 s.", "Together these used 33 vCPU-minutes."]}}